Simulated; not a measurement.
{"material": "amorphous SiO₂/largely crystalline HfO₂ with an oxide layer of 75% Tb and 25% Sc", "family": "dipole layers between amorphous silica and largely crystalline hafnia", "design": {"dopant": "Sc", "codopant": "Tb", "share": 75}, "added_cations_1e14_per_cm2": {"Sc": 1.81, "Tb": 5.44}, "method": "Learned potentials made this structure. NEP89 quenched the two films, and PET-MAD relaxed them, and then, with every mass set to 25 u, melted the middle of the stack at 5000 K, held it at 3200 K for 4.5 ps, cooled it to 1400 K in 9 ps and then to 100 K, and relaxed it. r²SCAN in our DFT code at 500 eV (PAW, Γ point, dipole correction) then relaxed it for up to 12 steps, towards 0.12 eV/Å. Atoms tagged 0 stayed where the potentials put them, and those tagged 2 moved as one body. The undoped stacks' and crystalline oxides' values were calculated beforehand in our DFT code, with the same PAW files. A threshold shift is the vacuum step of a blank, which is the same stack with a layer of HfO₂, less this stack's. The learned potential is poor for open 4f shells, so it melted Y in place of Tb, and only the DFT relaxation tells the two apart. There Tb is trivalent, with its 4f electrons held in the core, so their levels are left out of the gap.", "check_against_measurements": "This method missed its check: for six elements, differences between mean shifts were 0.32 V off, where 0.25 was allowed and predicting no change gives 0.44. That supports a large change's direction, and not its size. The other quantities are unchecked. Measured with Sc alone, in other stacks: −0.05 V for a whole film of its oxide, with fixed charge taken out (Adachi et al., ECS Transactions 11(4), 157, 2007). No measured shift was compared for Tb.", "limits": "There is no silicon channel, gate metal or fixed charge, and the layer was put at the interface by hand. The potentials have no explicit long-range electrostatics. PET-MAD's energies favour large dipoles more than r²SCAN's do, so it probably exaggerates differences between layers. The slab's free faces can set its gap. The melt's height is fixed by an assumed volume for each oxide, which the added thickness mostly repeats.", "note": "This is one small glass. Its step scatters from glass to glass by 0.6 to 1.2 V, depending on the layer, so only the mean of many is a prediction. A state's shares are as our DFT code divides it among the atoms, and another division would give other shares.", "caution": "Some of these results are doubtful; see the notes after them.", "zero_of_the_shifts": "The blank only adds HfO₂ to HfO₂, which should shift nothing, yet its vacuum step lies 0.26 ± 0.05 V from that of the stack with no layer, for an unknown cause. So the zero of these shifts is unsure by about that much, and those from the blank were mostly more negative than the measured ones. This layer's mean shift is negative from the blank and positive from the stack with no layer, so the calculation doesn't show which way it moves a threshold.", "threshold_shift_of_all_cells_V": {"mean": -0.254, "standard_error": 0.078, "cells": 127, "mean_from_the_stack_with_no_layer": 0.014}, "r2SCAN": {"vacuum_step_hafnia_less_silica_eV": -1.251, "slab_gap_eV": 4.31, "highest_filled_state_shares": {"O": 0.95, "Si": 0.02, "Hf": 0.0, "Tb": 0.03, "Sc": 0.0}, "lowest_empty_state_shares": {"O": 0.47, "Si": 0.03, "Hf": 0.2, "Tb": 0.12, "Sc": 0.18}, "threshold_shift_V": -0.445, "largest_force_left_eV_per_angstrom": 0.079, "dopants": {"Sc": {"effective_coordination_number": 5.62, "oxygen_bond_angstrom": 2.157, "share_of_its_oxygens_on_Si": 0.36, "share_of_its_oxygens_on_Hf": 0.73}, "Tb": {"effective_coordination_number": 4.97, "oxygen_bond_angstrom": 2.269, "share_of_its_oxygens_on_Si": 0.65, "share_of_its_oxygens_on_Hf": 0.35}}, "Si_O_Si_bridges": 41, "oxygens_on_one_Si": 14, "O_O_bonds": 0}, "structure_from_the_learned_potentials": {"cell_angstrom": [10.5, 10.5, 29.0], "elements": "O O O O O Si Si O O O O O O O Si O O Si O O O Si Si Si Si O O Si O O O Si O Si O O O O O O O Si O O O Si O Si O O Si Si O O Si O Si O O Si Si O O O Si O Si O O Si O Si O O O O Hf Hf O Hf Hf O O O O O O O O Hf O O Hf Hf O Hf O Hf Hf O O O Hf O Hf Hf O Hf O Hf O O O O Hf O Hf Hf O Hf O Hf O Hf O O O O O O O O O O O O O O O Hf Hf Hf O O O Tb O Tb O Tb O O O O Sc O Sc O Tb Tb O O O Tb", "tags": "00010000110000011110000101110100111110010010011010111110110100111001111021121221221111122221212221111121122211212212122211121112221211222121211211111111111111111111", "positions_angstrom": [[8.595, 2.858, 5.18], [7.49, 2.323, 7.491], [4.572, 2.184, 7.775], [5.107, 6.087, 11.839], [8.938, 7.068, 8.432], [7.246, 3.088, 6.082], [4.482, 1.883, 6.186], [7.182, 4.684, 6.364], [4.904, 3.492, 12.558], [4.334, 0.076, 9.706], [0.291, 10.341, 7.845], [3.583, 8.041, 5.729], [9.866, 8.601, 6.139], [5.073, 6.066, 6.293], [10.054, 2.414, 5.783], [8.125, 2.867, 11.755], [3.199, 2.334, 10.23], [4.468, 1.722, 9.405], [2.07, 9.168, 10.305], [5.875, 2.416, 5.502], [7.478, 7.368, 6.33], [3.532, 6.531, 6.333], [8.811, 2.454, 8.413], [4.017, 6.543, 10.75], [6.568, 6.095, 6.867], [9.008, 3.7, 9.464], [3.044, 3.041, 14.37], [0.707, 8.924, 11.142], [2.935, 6.519, 7.853], [3.6, 5.221, 9.85], [10.207, 0.818, 5.445], [3.209, 9.513, 6.316], [5.855, 2.052, 10.138], [8.192, 5.98, 13.056], [0.268, 7.355, 11.51], [0.761, 9.653, 12.574], [8.968, 1.131, 9.326], [2.65, 5.409, 5.519], [6.499, 6.269, 8.488], [4.736, 5.412, 14.493], [4.184, 0.282, 5.941], [2.167, 3.931, 6.06], [1.095, 5.58, 9.776], [8.343, 9.506, 7.958], [10.048, 2.59, 7.393], [7.676, 6.766, 9.472], [6.94, 5.0, 13.186], [9.527, 10.202, 8.855], [7.258, 8.101, 10.299], [0.786, 3.398, 5.357], [6.463, 0.94, 15.327], [5.09, 9.175, 13.846], [9.99, 9.434, 10.194], [5.868, 2.268, 16.087], [1.283, 6.099, 11.332], [2.064, 4.099, 7.694], [3.474, 9.242, 9.485], [2.686, 6.865, 11.615], [1.741, 9.798, 5.721], [8.542, 4.172, 10.953], [8.673, 8.107, 7.163], [3.147, 9.31, 7.919], [9.32, 5.04, 12.241], [5.603, 9.008, 12.291], [7.157, 8.721, 11.795], [3.262, 2.797, 5.655], [2.335, 5.307, 8.765], [4.323, 7.896, 9.909], [7.861, 10.156, 12.024], [5.336, 4.98, 13.037], [7.863, 7.546, 12.732], [0.245, 10.005, 6.255], [4.001, 2.775, 23.753], [5.2, 2.564, 20.086], [7.542, 1.296, 18.675], [1.559, 2.775, 23.813], [1.26, 9.677, 17.766], [2.708, 4.524, 23.388], [9.209, 8.024, 21.799], [1.582, 6.444, 17.327], [0.12, 6.273, 22.289], [9.249, 9.779, 23.749], [5.245, 6.489, 20.042], [3.655, 8.562, 14.249], [2.238, 2.335, 19.537], [5.154, 9.802, 20.162], [10.464, 9.767, 20.128], [9.249, 2.778, 23.751], [6.807, 2.776, 23.806], [2.708, 1.024, 23.387], [6.488, 1.026, 21.988], [5.209, 4.341, 17.668], [7.954, 4.526, 23.38], [6.088, 2.648, 18.281], [1.559, 9.772, 23.812], [0.122, 2.776, 22.283], [9.211, 1.032, 21.795], [0.996, 2.856, 18.115], [3.724, 1.105, 19.763], [7.507, 4.114, 18.849], [2.626, 2.738, 16.923], [2.7, 9.856, 19.133], [2.708, 8.023, 23.389], [6.071, 8.239, 14.732], [6.33, 5.842, 18.469], [5.37, 6.276, 22.279], [6.484, 4.526, 21.989], [7.955, 8.025, 23.381], [8.862, 6.078, 14.525], [9.228, 0.847, 19.612], [3.961, 1.026, 21.801], [6.572, 6.631, 16.668], [6.808, 6.277, 23.804], [4.001, 9.778, 23.758], [9.421, 8.009, 19.662], [3.96, 8.03, 21.802], [3.909, 8.032, 19.651], [7.958, 1.026, 23.378], [1.236, 1.025, 21.997], [0.124, 9.774, 22.282], [10.414, 6.318, 20.254], [9.301, 4.754, 19.633], [1.491, 0.034, 15.867], [5.37, 2.776, 22.28], [1.357, 4.843, 12.364], [10.446, 8.101, 17.887], [10.003, 2.794, 19.899], [1.234, 4.527, 22.002], [1.561, 6.274, 23.819], [4.004, 6.276, 23.755], [8.018, 9.419, 19.23], [6.809, 9.777, 23.807], [2.398, 6.992, 19.065], [4.9, 0.923, 18.114], [9.206, 4.532, 21.796], [3.957, 4.53, 21.799], [9.249, 6.275, 23.76], [2.259, 8.271, 16.682], [1.236, 8.02, 22.0], [6.25, 9.919, 18.343], [5.37, 9.777, 22.283], [1.635, 1.931, 15.216], [5.072, 8.269, 17.957], [6.486, 8.027, 21.99], [7.76, 5.565, 10.552], [1.368, 8.555, 14.599], [6.868, 10.228, 16.382], [8.073, 7.969, 15.501], [0.314, 4.791, 18.178], [9.5, 0.404, 13.374], [5.313, 0.282, 14.236], [0.248, 3.133, 15.947], [9.661, 9.24, 14.78], [3.288, 5.712, 16.616], [4.083, 3.915, 15.955], [0.092, 0.962, 18.067], [4.68, 7.107, 15.854], [0.913, 6.419, 15.31], [0.104, 4.695, 14.322], [2.666, 3.043, 12.163], [7.659, 1.315, 14.298], [8.151, 6.508, 19.129], [0.746, 2.018, 13.394], [6.428, 1.696, 12.109]]}, "structure_after_r2SCAN": {"cell_angstrom": [10.5, 10.5, 29.0], "elements": "O O O O O Si Si O O O O O O O Si O O Si O O O Si Si Si Si O O Si O O O Si O Si O O O O O O O Si O O O Si O Si O O Si Si O O Si O Si O O Si Si O O O Si O Si O O Si O Si O O O O Hf Hf O Hf Hf O O O O O O O O Hf O O Hf Hf O Hf O Hf Hf O O O Hf O Hf Hf O Hf O Hf O O O O Hf O Hf Hf O Hf O Hf O Hf O O O O O O O O O O O O O O O Hf Hf Hf O O O Tb O Tb O Tb O O O O Sc O Sc O Tb Tb O O O Tb", "tags": "00010000110000011110000101110100111110010010011010111110110100111001111021121221221111122221212221111121122211212212122211121112221211222121211211111111111111111111", "positions_angstrom": [[8.595, 2.858, 5.18], [7.49, 2.323, 7.491], [4.572, 2.184, 7.775], [5.273, 6.158, 11.672], [8.938, 7.068, 8.432], [7.246, 3.088, 6.082], [4.482, 1.883, 6.186], [7.182, 4.684, 6.364], [5.025, 3.597, 12.379], [4.503, 0.045, 9.638], [0.291, 10.341, 7.845], [3.583, 8.041, 5.729], [9.866, 8.601, 6.139], [5.073, 6.066, 6.293], [10.054, 2.414, 5.783], [8.246, 2.911, 11.731], [3.29, 2.243, 10.2], [4.567, 1.695, 9.367], [2.192, 9.199, 10.286], [5.875, 2.416, 5.502], [7.478, 7.368, 6.33], [3.532, 6.531, 6.333], [8.811, 2.454, 8.413], [4.114, 6.545, 10.641], [6.568, 6.095, 6.867], [9.035, 3.732, 9.418], [3.293, 2.925, 14.197], [0.816, 9.028, 11.096], [2.935, 6.519, 7.853], [3.614, 5.182, 9.828], [10.207, 0.818, 5.445], [3.209, 9.513, 6.316], [5.974, 2.091, 10.015], [8.272, 6.069, 12.964], [0.441, 7.48, 11.619], [0.879, 9.882, 12.442], [8.987, 1.136, 9.334], [2.65, 5.409, 5.519], [6.499, 6.269, 8.488], [4.734, 5.514, 14.287], [4.184, 0.282, 5.941], [2.167, 3.931, 6.06], [1.122, 5.672, 9.784], [8.343, 9.506, 7.958], [10.048, 2.59, 7.393], [7.677, 6.78, 9.452], [7.032, 5.081, 13.141], [9.527, 10.202, 8.855], [7.294, 8.144, 10.226], [0.786, 3.398, 5.357], [6.559, 1.057, 15.116], [5.091, 9.324, 13.634], [10.052, 9.408, 10.154], [5.984, 2.388, 15.862], [1.388, 6.189, 11.336], [2.064, 4.099, 7.694], [3.582, 9.25, 9.447], [2.828, 6.887, 11.557], [1.741, 9.798, 5.721], [8.61, 4.22, 10.91], [8.673, 8.107, 7.163], [3.147, 9.31, 7.919], [9.403, 5.135, 12.142], [5.637, 9.12, 12.102], [7.202, 8.81, 11.692], [3.262, 2.797, 5.655], [2.335, 5.307, 8.765], [4.408, 7.877, 9.781], [7.921, 10.23, 11.909], [5.438, 5.072, 12.893], [7.894, 7.64, 12.667], [0.245, 10.005, 6.255], [4.162, 2.897, 23.444], [5.36, 2.678, 19.804], [7.704, 1.397, 18.366], [1.72, 2.897, 23.504], [1.419, 9.749, 17.533], [2.87, 4.646, 23.079], [9.37, 8.146, 21.49], [1.693, 6.535, 17.117], [0.281, 6.395, 21.98], [9.411, 9.901, 23.44], [5.404, 6.63, 19.738], [3.628, 8.787, 13.974], [2.378, 2.47, 19.316], [5.321, 9.923, 19.876], [10.632, 9.857, 19.814], [9.41, 2.9, 23.443], [6.969, 2.898, 23.497], [2.869, 1.146, 23.078], [6.65, 1.148, 21.679], [5.339, 4.434, 17.428], [8.116, 4.648, 23.071], [6.254, 2.761, 18.012], [1.72, 9.894, 23.503], [0.283, 2.898, 21.974], [9.372, 1.154, 21.486], [1.117, 2.954, 17.891], [3.865, 1.243, 19.472], [7.659, 4.223, 18.559], [2.767, 2.804, 16.714], [2.868, 9.992, 18.869], [2.869, 8.145, 23.08], [6.027, 8.377, 14.545], [6.469, 5.931, 18.185], [5.531, 6.398, 21.97], [6.645, 4.648, 21.68], [8.116, 8.147, 23.072], [8.954, 6.191, 14.42], [9.379, 0.939, 19.312], [4.122, 1.148, 21.492], [6.581, 6.727, 16.4], [6.969, 6.399, 23.496], [4.162, 9.9, 23.45], [9.558, 8.113, 19.354], [4.121, 8.152, 21.493], [4.05, 8.168, 19.367], [8.119, 1.148, 23.07], [1.398, 1.147, 21.688], [0.285, 9.896, 21.973], [10.55, 6.439, 19.952], [9.438, 4.872, 19.339], [1.592, 0.074, 15.638], [5.532, 2.898, 21.971], [1.441, 4.929, 12.342], [10.586, 8.2, 17.583], [10.134, 2.902, 19.603], [1.396, 4.649, 21.693], [1.722, 6.396, 23.511], [4.165, 6.398, 23.447], [8.168, 9.54, 18.95], [6.97, 9.899, 23.498], [2.496, 7.173, 18.844], [5.045, 1.042, 17.835], [9.367, 4.654, 21.488], [4.118, 4.652, 21.49], [9.411, 6.397, 23.451], [2.452, 8.333, 16.433], [1.398, 8.142, 21.691], [6.383, 10.044, 18.085], [5.531, 9.899, 21.974], [1.796, 1.967, 15.046], [5.164, 8.437, 17.652], [6.647, 8.149, 21.681], [7.782, 5.589, 10.53], [1.384, 8.625, 14.385], [6.984, 10.32, 16.116], [8.075, 8.131, 15.257], [0.45, 4.894, 17.915], [9.588, 0.592, 13.19], [5.41, 0.425, 14.01], [0.395, 3.164, 15.806], [9.703, 9.382, 14.554], [3.387, 5.779, 16.449], [4.209, 3.994, 15.75], [0.26, 1.047, 17.81], [4.656, 7.282, 15.694], [1.019, 6.479, 15.135], [0.154, 4.729, 14.221], [2.755, 3.124, 12.059], [7.757, 1.465, 14.123], [8.314, 6.619, 18.767], [0.843, 2.218, 13.271], [6.47, 1.772, 12.025]]}, "notes_on_the_results": {"known_limit": "Where our DFT code holds a lanthanide's 4f shell in the core, it uses pslibrary's PAW files with an added f projector. That projector was set by agreement with VASP, so a repeat in VASP isn't wholly independent. "}, "run_times": ["melt and quench of 2 cells with the learned potential PET-MAD, 64 runs (164 atoms): 1,965 to 4,419 s each on 4 vCPUs (AMD EPYC, Intel Xeon).", "r²SCAN relaxation in our DFT code, 128 runs (164 atoms): 109 to 863 s each on 16 vCPUs (AMD EPYC, Intel Xeon).", "HSE06 single point in our DFT code, 4 runs (164 atoms): 542 to 845 s each on 16 vCPUs (AMD EPYC, Intel Xeon)."]}